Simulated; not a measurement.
{"formula": "Mg8Ni4B", "space_group": "Fd-3m", "property": "electric field gradients and quadrupole couplings", "method": {"name": "r²SCAN", "program": "dft", "known_error": "In our tests on 74 crystals, 83 quadrupole couplings of various elements lay typically 10% from the measured ones, and within 25% four times in five, though small ones can be far off."}, "notes": ["The gradients are for atoms at rest. Vzz is the tensor's principal value of largest size. A coupling is the size of eQVzz/h, for the isotope's tabulated quadrupole moment Q (Stone, IAEA, INDC(NDS)-0833, 2021). A site's number counts its element's sites in the structure's order."], "caution": "Some of these results are doubtful; see the notes after them.", "structure": {"origin_choice": 2, "cell": {"a": 11.863}, "sites": [["Mg", "16c", 0, 0, 0], ["Mg", "48f", 0.4303, 0.125, 0.125], ["Ni", "32e", 0.218, 0.218, 0.218], ["B", "8a", 0.125, 0.125, 0.125]], "relaxed_in": "r²SCAN", "starting_structure": "a guess, made by putting other elements into another crystal's structure, and relaxing or resizing it with learned potentials"}, "values": {"sites": {"Mg1": {"Vzz_1e21_V_per_m2": -1.34, "asymmetry": 0.0, "Vzz_axis": "along ⟨111⟩ (towards a neighbouring B)", "isotope": "25Mg", "quadrupole_coupling_size_MHz": 6.46, "highest_NQR_line_MHz": 1.94}, "Mg2": {"Vzz_1e21_V_per_m2": -1.91, "asymmetry": 0.37, "Vzz_axis": "along ⟨110⟩ (towards a neighbouring Ni)", "isotope": "25Mg", "quadrupole_coupling_size_MHz": 9.21, "highest_NQR_line_MHz": 2.7}, "Ni": {"Vzz_1e21_V_per_m2": null}, "B": {"Vzz_1e21_V_per_m2": 0.0}}}, "ground_state": {"method": "r²SCAN", "program": "dft", "energy_above_hull_meV_per_atom": 0, "magnetic_order": "none"}, "notes_on_the_results": {"notes": ["In 10²¹ V/m², Vzz comes out as +0.05 (asymmetry 0.00) at Ni. That isn't given as a value, since it changes much with the k-points."]}, "run_times": {"this_property": ["r²SCAN single point with electric field gradients, 2 runs (26 atoms): 20 s (6×6×6 k-mesh) and 24 s (5×5×5 k-mesh) on 4 vCPUs."]}}